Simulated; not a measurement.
{"formula": "Ni6SnGe", "space_group": "P4/mmm", "property": "magnetic moments under pressure", "method": {"name": "r²SCAN, from cells of slightly less and more volume with the shape and atoms relaxed, at 0 K", "program": "dft", "known_error": "In our tests of r²SCAN on three strongly magnetic metals, the net moment's fall with pressure was within 12% of the measured one in two of them, but three times too small in YFe₂, and in 29 crystals whose d ln m/d ln V was 1 or more, another meta-GGA found no magnetic order in half, and typically differed by a factor of two in the rest."}, "notes": ["The values leave out spin–orbit coupling."], "caution": "The crystal's structure or ground state is in some doubt; see the notes after the results.", "structure": {"cell": {"a": 3.621, "c": 7.19}, "sites": [["Ni", "1a", 0, 0, 0], ["Ni", "1b", 0, 0, 0.5], ["Ni", "4i", 0, 0.5, 0.2636], ["Sn", "1c", 0.5, 0.5, 0], ["Ge", "1d", 0.5, 0.5, 0.5]], "relaxed_in": "r²SCAN", "starting_structure": "a calculated one from the Alexandria database"}, "values": {"log_moment_slope_with_log_volume": 4.04, "hydrostatic_bulk_modulus_GPa": 199}, "ground_state": {"method": "r²SCAN", "program": "dft", "energy_above_hull_meV_per_atom": 9, "magnetic_order": "ferromagnetic", "kind_of_order_is_decided_in_this_method": false}, "notes_on_the_results": {"notes": ["With 2% less and more volume (steps of 0.02 in ln V), and the shape and atoms relaxed, in the same magnetic order, the pressure changes by +4.17 and −3.78 GPa, which is a bulk modulus of 199 GPa. Each 1% of volume changes a by 0.34% and c by 0.32%.", "The integral of the spin density's size, which is 0.05 μB per atom, changes by −8.38% when squeezed and by +7.77% when stretched, so d ln m/d ln V is 4.04. The net moment changes by −0.020 and +0.018 μB per formula unit.", "The remaining notes are on the crystal's structure and ground state.", "The magnetic order is undecided, since the lowest states are too close to rank with confidence. DFT often gives a metal weak moments that the real one lacks, so this one's may not be real."]}, "run_times": {"this_property": ["r²SCAN relaxation in a fixed cell, 5 runs (8 atoms, 968 k-points, spin-polarised): from 16 s to 20 s (both of those: 3 steps) on 16 vCPUs (AMD EPYC), summing to 86 s."]}}